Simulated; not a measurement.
{"material": "amorphous SiO₂/largely crystalline HfO₂ with an oxide layer of In", "family": "dipole layers between amorphous silica and largely crystalline hafnia", "design": {"dopant": "In", "codopant": null, "share": 50}, "added_cations_1e14_per_cm2": {"In": 7.26}, "method": "Learned potentials made this structure. NEP89 quenched the two films, and PET-MAD relaxed them, and then, with every mass set to 25 u, melted the middle of the stack at 5000 K, held it at 3200 K for 4.5 ps, cooled it to 1400 K in 9 ps and then to 100 K, and relaxed it. r²SCAN at 500 eV (PAW, Γ point, dipole correction) then relaxed it for up to 12 steps, towards 0.12 eV/Å. Atoms tagged 0 stayed where the potentials put them, and those tagged 2 moved as one body. The undoped stacks' and crystalline oxides' values were calculated beforehand in the DFT code, with the same PAW files. A threshold shift is the vacuum step of a blank, which is the same stack with a layer of HfO₂, less this stack's.", "check_against_measurements": "This method missed its check: for six elements, differences between mean shifts were 0.32 V off, where 0.25 was allowed and predicting no change gives 0.44. That supports a large change's direction, and not its size. The other quantities are unchecked. No measured shift was compared for In.", "limits": "There is no silicon channel, gate metal or fixed charge, and the layer was put at the interface by hand. The potentials have no explicit long-range electrostatics. PET-MAD's energies favour large dipoles more than r²SCAN's do, so it probably exaggerates differences between layers. The slab's free faces can set its gap. The melt's height is fixed by an assumed volume for each oxide, which the added thickness mostly repeats.", "note": "This is one small glass. Its step scatters from glass to glass by 0.6 to 1.2 V, depending on the layer, so only the mean of many is a prediction. A state's shares are as the DFT code divides it among the atoms, and another division would give other shares.", "zero_of_the_shifts": "The blank only adds HfO₂ to HfO₂, which should shift nothing, yet its vacuum step lies 0.26 ± 0.05 V from that of the stack with no layer, for an unknown cause. So the zero of these shifts is unsure by about that much, and those from the blank were mostly more negative than the measured ones. This layer's mean shift is negative from the blank and positive from the stack with no layer, so the calculation doesn't show which way it moves a threshold.", "threshold_shift_of_all_cells_V": {"mean": -0.026, "standard_error": 0.066, "cells": 124, "mean_from_the_stack_with_no_layer": 0.25}, "r2SCAN": {"vacuum_step_hafnia_less_silica_eV": -2.514, "slab_gap_eV": 3.06, "highest_filled_state_shares": {"Si": 0.03, "O": 0.96, "Hf": 0.0, "In": 0.01}, "lowest_empty_state_shares": {"Si": 0.01, "O": 0.56, "Hf": 0.18, "In": 0.26}, "threshold_shift_V": 1.266, "largest_force_left_eV_per_angstrom": 0.6, "dopants": {"In": {"effective_coordination_number": 5.12, "oxygen_bond_angstrom": 2.136, "share_of_its_oxygens_on_Si": 0.34, "share_of_its_oxygens_on_Hf": 0.72}}, "Si_O_Si_bridges": 42, "oxygens_on_one_Si": 12, "O_O_bonds": 0}, "structure_from_the_learned_potentials": {"cell_angstrom": [10.5, 10.5, 29.0], "elements": "Si O O O O O O Si O Si O O Si O Si Si O O O O O O O Si O Si Si Si O Si O O Si O Si O O O Si Si O O O O O O Si Si O O O O O O Si Si O O O O O Si Si O O O O Si O Si O Si Hf O O Hf O O Hf Hf Hf O O Hf O O Hf O O O O O O Hf Hf O O Hf O O O O O O O O Hf O O Hf O O Hf Hf O O Hf O O O O O O Hf O Hf O O O Hf O O O Hf Hf Hf Hf O O O O O Hf Hf In O O O In In O O O O In O O In In In O O In O", "tags": "11101010101011101001100101010110001111101001011000011100110100110100000121111222111222112121221211121112111222122122121122212111121221212121222211111111111111111111", "positions_angstrom": [[7.601, 4.142, 15.274], [4.14, 0.815, 11.912], [2.574, 2.996, 11.714], [4.388, 4.452, 6.092], [4.099, 7.068, 10.059], [7.135, 4.186, 6.025], [3.076, 8.982, 11.435], [8.097, 5.47, 6.401], [7.597, 1.941, 12.04], [2.338, 1.19, 5.836], [6.458, 1.417, 9.798], [5.652, 2.505, 7.47], [5.612, 7.462, 9.67], [6.901, 6.467, 9.932], [6.768, 8.62, 12.054], [0.326, 8.301, 8.462], [1.492, 0.936, 16.569], [5.387, 7.601, 8.07], [7.51, 8.94, 7.003], [1.822, 6.682, 10.978], [1.674, 5.638, 13.399], [2.685, 3.723, 7.804], [7.8, 0.941, 7.594], [0.983, 3.054, 11.106], [9.202, 10.196, 5.448], [6.765, 2.609, 10.882], [0.176, 9.542, 5.779], [0.889, 5.906, 12.026], [9.549, 5.746, 5.7], [3.881, 2.2, 11.092], [10.48, 2.121, 11.855], [5.148, 8.707, 5.808], [6.307, 1.23, 8.241], [0.181, 9.492, 7.393], [2.7, 7.838, 10.356], [6.402, 7.116, 12.594], [9.738, 8.143, 9.638], [4.975, 5.548, 14.341], [7.325, 5.103, 9.146], [5.132, 10.328, 6.064], [8.973, 3.861, 16.106], [1.743, 5.409, 5.864], [5.978, 4.854, 8.306], [0.464, 4.556, 11.252], [0.517, 6.892, 7.671], [3.507, 1.891, 9.535], [6.334, 6.374, 13.993], [0.481, 6.482, 6.097], [0.49, 7.967, 5.312], [2.345, 2.781, 5.379], [3.814, 0.568, 5.519], [5.98, 8.75, 10.63], [1.832, 8.508, 9.156], [7.012, 2.815, 14.632], [2.765, 4.144, 6.234], [6.256, 7.944, 6.739], [7.559, 3.865, 10.168], [2.031, 0.237, 13.29], [8.501, 5.274, 7.976], [5.226, 3.095, 11.269], [6.557, 0.323, 5.401], [7.849, 10.387, 6.332], [3.327, 10.063, 12.552], [0.302, 9.359, 11.729], [1.267, 0.123, 5.207], [1.036, 2.628, 9.53], [5.297, 0.058, 7.69], [2.272, 2.344, 8.55], [1.971, 1.234, 7.42], [5.749, 4.013, 6.916], [7.004, 6.656, 6.121], [9.763, 8.239, 11.283], [9.841, 2.298, 23.358], [3.349, 4.775, 16.207], [7.143, 2.064, 18.062], [2.905, 7.426, 18.373], [7.01, 0.554, 20.153], [3.443, 4.047, 23.784], [2.0, 7.546, 22.263], [4.591, 5.795, 23.351], [0.045, 2.385, 16.022], [4.199, 2.583, 14.652], [4.098, 5.596, 18.47], [9.839, 5.798, 23.366], [5.841, 5.796, 21.766], [5.883, 0.545, 23.732], [2.692, 4.087, 17.992], [4.592, 2.856, 18.002], [8.691, 7.549, 23.793], [6.472, 6.463, 17.823], [8.694, 0.554, 23.793], [6.876, 9.441, 18.039], [8.692, 4.046, 23.788], [4.59, 9.293, 23.356], [0.522, 9.399, 19.715], [0.59, 9.291, 21.781], [9.734, 0.562, 20.046], [0.44, 2.282, 19.511], [4.11, 0.214, 16.453], [0.634, 4.049, 23.731], [9.203, 5.984, 18.522], [4.017, 9.46, 13.9], [1.756, 4.151, 20.101], [3.118, 9.294, 21.969], [9.646, 3.816, 19.762], [4.076, 7.808, 16.718], [2.889, 0.483, 18.063], [8.37, 2.299, 21.969], [0.634, 0.548, 23.731], [7.256, 7.548, 22.259], [9.516, 9.109, 18.367], [3.442, 7.546, 23.783], [9.841, 9.297, 23.368], [5.005, 5.977, 16.446], [8.369, 9.3, 21.982], [3.115, 5.796, 21.968], [5.289, 9.318, 15.353], [0.597, 2.297, 21.775], [2.36, 2.228, 18.754], [9.738, 1.637, 17.824], [0.589, 5.8, 21.779], [3.121, 2.295, 21.974], [5.884, 4.052, 23.731], [5.746, 2.208, 19.524], [3.443, 0.544, 23.787], [5.728, 9.311, 19.706], [1.589, 5.954, 18.1], [1.394, 2.898, 14.688], [1.374, 7.506, 20.098], [7.257, 0.549, 22.265], [4.334, 7.894, 19.703], [8.368, 5.799, 21.978], [5.882, 7.542, 23.727], [0.35, 5.574, 19.647], [7.254, 4.049, 22.259], [8.38, 0.393, 18.562], [4.589, 2.296, 23.364], [6.514, 0.369, 15.576], [5.843, 2.302, 21.781], [7.091, 7.668, 20.167], [0.633, 7.548, 23.741], [5.844, 9.292, 21.774], [2.005, 4.045, 22.258], [2.006, 0.545, 22.26], [8.201, 4.095, 18.196], [6.703, 4.058, 19.915], [8.326, 8.787, 11.758], [1.769, 0.411, 20.105], [2.747, 1.199, 14.947], [5.709, 5.997, 19.705], [10.037, 6.835, 12.067], [7.636, 5.427, 14.287], [6.503, 9.632, 13.3], [6.508, 4.37, 16.508], [0.015, 0.452, 12.887], [4.567, 0.433, 19.33], [0.775, 3.586, 17.532], [8.073, 7.645, 18.189], [2.966, 4.281, 14.167], [5.601, 2.218, 16.188], [6.254, 7.457, 15.255], [9.506, 1.043, 14.598], [7.507, 0.97, 13.801], [1.943, 9.196, 18.189]]}, "structure_after_r2SCAN": {"cell_angstrom": [10.5, 10.5, 29.0], "elements": "Si O O O O O O Si O Si O O Si O Si Si O O O O O O O Si O Si Si Si O Si O O Si O Si O O O Si Si O O O O O O Si Si O O O O O O Si Si O O O O O Si Si O O O O Si O Si O Si Hf O O Hf O O Hf Hf Hf O O Hf O O Hf O O O O O O Hf Hf O O Hf O O O O O O O O Hf O O Hf O O Hf Hf O O Hf O O O O O O Hf O Hf O O O Hf O O O Hf Hf Hf Hf O O O O O Hf Hf In O O O In In O O O O In O O In In In O O In O", "tags": "11101010101011101001100101010110001111101001011000011100110100110100000121111222111222112121221211121112111222122122121122212111121221212121222211111111111111111111", "positions_angstrom": [[6.669, 4.315, 15.079], [3.751, 1.184, 12.127], [2.627, 3.49, 11.545], [4.388, 4.452, 6.092], [4.002, 7.16, 10.099], [7.135, 4.186, 6.025], [3.026, 9.35, 11.397], [8.097, 5.47, 6.401], [7.746, 1.962, 11.995], [2.338, 1.19, 5.836], [6.508, 1.425, 9.798], [5.652, 2.505, 7.47], [5.524, 7.484, 9.651], [6.8, 6.471, 9.975], [6.39, 8.889, 11.929], [0.326, 8.301, 8.462], [0.53, 1.123, 16.517], [5.387, 7.601, 8.07], [7.51, 8.94, 7.003], [1.975, 7.045, 11.537], [0.904, 5.648, 13.372], [2.685, 3.723, 7.804], [7.8, 0.941, 7.594], [1.03, 3.498, 10.943], [9.202, 10.196, 5.448], [6.828, 2.631, 10.841], [0.176, 9.542, 5.779], [0.688, 6.206, 11.906], [9.549, 5.746, 5.7], [3.827, 2.428, 11.114], [10.604, 2.884, 12.071], [5.148, 8.707, 5.808], [6.307, 1.23, 8.241], [0.181, 9.492, 7.393], [2.689, 8.023, 10.529], [5.754, 7.537, 12.63], [9.567, 8.261, 9.492], [4.13, 5.93, 14.246], [7.314, 5.149, 9.145], [5.132, 10.328, 6.064], [7.976, 4.013, 15.997], [1.743, 5.409, 5.864], [5.978, 4.854, 8.306], [0.607, 5.047, 10.751], [0.517, 6.892, 7.671], [3.501, 1.971, 9.58], [5.532, 6.742, 13.984], [0.481, 6.482, 6.097], [0.49, 7.967, 5.312], [2.345, 2.781, 5.379], [3.814, 0.568, 5.519], [5.837, 8.881, 10.41], [1.727, 8.48, 9.305], [6.149, 3.008, 14.334], [2.765, 4.144, 6.234], [6.256, 7.944, 6.739], [7.592, 3.904, 10.159], [1.436, 0.382, 13.115], [8.501, 5.274, 7.976], [5.305, 3.086, 11.3], [6.557, 0.323, 5.401], [7.849, 10.387, 6.332], [2.928, 10.374, 12.608], [-0.306, 9.926, 11.395], [1.267, 0.123, 5.207], [1.025, 2.655, 9.541], [5.297, 0.058, 7.69], [2.272, 2.344, 8.55], [1.971, 1.234, 7.42], [5.749, 4.013, 6.916], [7.004, 6.656, 6.121], [9.419, 8.556, 11.106], [8.592, 2.531, 23.26], [2.42, 4.98, 16.082], [6.076, 2.335, 17.984], [1.791, 7.644, 18.249], [5.868, 0.743, 20.016], [2.194, 4.28, 23.687], [0.752, 7.779, 22.165], [3.343, 6.028, 23.253], [-0.904, 2.583, 15.906], [3.341, 2.679, 14.601], [2.949, 5.811, 18.42], [8.59, 6.03, 23.269], [4.592, 6.029, 21.668], [4.634, 0.778, 23.634], [1.629, 4.295, 17.829], [3.561, 3.107, 17.897], [7.443, 7.782, 23.696], [5.48, 6.382, 17.799], [7.446, 0.787, 23.695], [5.598, 9.562, 17.842], [7.444, 4.279, 23.69], [3.341, 9.526, 23.259], [-0.659, 9.614, 19.595], [-0.658, 9.524, 21.684], [8.546, 0.802, 19.911], [-0.691, 2.542, 19.365], [3.186, 0.472, 16.556], [-0.615, 4.282, 23.633], [8.118, 6.256, 18.384], [3.55, 9.8, 14.028], [0.556, 4.363, 20.026], [1.87, 9.527, 21.871], [8.466, 4.044, 19.596], [3.12, 7.998, 16.721], [1.776, 0.717, 18.051], [7.121, 2.532, 21.871], [-0.614, 0.78, 23.633], [6.007, 7.781, 22.162], [8.311, 9.31, 18.273], [2.194, 7.778, 23.686], [8.593, 9.53, 23.27], [4.018, 6.158, 16.324], [7.12, 9.533, 21.884], [1.866, 6.029, 21.87], [4.476, 9.567, 15.718], [-0.651, 2.53, 21.678], [1.312, 2.482, 18.728], [8.712, 1.737, 17.636], [-0.66, 6.033, 21.682], [1.873, 2.528, 21.877], [4.635, 4.285, 23.634], [4.63, 2.441, 19.435], [2.195, 0.777, 23.69], [4.543, 9.542, 19.622], [0.502, 6.162, 17.97], [0.635, 3.096, 14.832], [0.191, 7.725, 19.995], [6.008, 0.782, 22.167], [3.152, 8.135, 19.625], [7.119, 6.032, 21.88], [4.634, 7.775, 23.629], [-0.771, 5.798, 19.505], [6.005, 4.282, 22.162], [7.264, 0.63, 18.391], [3.341, 2.529, 23.266], [5.788, 0.581, 15.611], [4.595, 2.535, 21.683], [5.896, 7.902, 20.05], [-0.616, 7.781, 23.643], [4.595, 9.525, 21.676], [0.756, 4.278, 22.161], [0.758, 0.778, 22.163], [7.02, 4.42, 18.054], [5.541, 4.271, 19.899], [7.966, 8.752, 11.775], [0.564, 0.644, 19.995], [1.836, 1.297, 14.894], [4.536, 6.194, 19.639], [9.916, 7.192, 11.849], [6.761, 5.683, 14.223], [6.009, 10.084, 12.882], [5.489, 4.489, 16.261], [-0.7, 1.083, 12.456], [3.414, 0.686, 19.352], [-0.315, 3.787, 17.519], [6.889, 7.837, 18.062], [2.214, 4.329, 14.036], [4.714, 2.407, 16.099], [5.448, 7.72, 15.346], [8.875, 1.31, 14.409], [6.864, 1.156, 13.777], [0.812, 9.413, 18.116]]}, "run_times": ["melt and quench of 2 cells with the learned potential PET-MAD, 64 runs (164 atoms): 2,241 to 4,167 s each on 4 vCPUs (AMD EPYC, Intel Xeon).", "r²SCAN relaxation, 127 runs (164 atoms): 98 to 1,196 s each on 16 vCPUs (AMD EPYC, Intel Xeon).", "HSE06 single point, 4 runs (164 atoms): 420 to 508 s each on 16 vCPUs (AMD EPYC)."]}